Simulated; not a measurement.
{"formula": "Ti2CuZn6", "space_group": "Cmmm", "property": "relaxed structure and formation energy", "method": {"name": "r²SCAN", "program": "dft", "known_error": "On alloys and other crystals with few anions or none in our tests, it missed measured formation enthalpies by 0.05 eV per atom and volumes by 1.5% on average. Its competing phases and elements may have used any of our builds. Put on one zero, their energies agreed within 0.13 meV per atom in nine of ten, but about one magnetic run in fifty ended in another state."}, "notes": ["A learned potential took the relaxation's first steps, and DFT finished it. No distortion of lower symmetry was looked for, except any that an order of spins or orbitals brings, so the crystal may be unstable against one.", "The hull is built from a list of measured and predicted phases of these elements, in the same method. Most of those were relaxed by a learned potential and then loosely by DFT, which in a few left the potential's cell as it was.", "In our tests the cohesive energies of 22 transition metals missed by 0.4 eV per atom on average, and a compound carries its elements' errors in proportion.", "The states at the Fermi level are averaged over about 0.1 eV.", "A label such as Zn1 counts that element's sites, in the structure's order.", "The formation energy is relative to ω-Ti (lower in r²SCAN than its usual form), fcc Cu and hcp Zn.", "Our list of phases has no other structure of this formula, so none was compared."], "caution": "Some of these results are doubtful; see the notes after them.", "structure": {"cell": {"a": 6.321, "b": 10.399, "c": 3.997}, "sites": [["Ti", "4i", 0, 0.2849, 0], ["Cu", "2c", 0.5, 0, 0.5], ["Zn", "4g", 0.2294, 0, 0], ["Zn", "8q", 0.1952, 0.1401, 0.5]], "relaxed_in": "r²SCAN", "before_relaxation": {"source": "a calculated one from the Alexandria database", "space_group": "Cmmm", "cell": {"a": 6.399, "b": 10.568, "c": 4.037}, "sites": [["Ti", "4i", 0, 0.2853, 0], ["Cu", "2c", 0.5, 0, 0.5], ["Zn", "4g", 0.229, 0, 0], ["Zn", "8q", 0.1948, 0.1408, 0.5]]}}, "values": {"formation_energy_eV_per_atom": -0.133, "energy_above_hull_meV_per_atom": 99, "cohesive_energy_eV_per_atom": 2.59, "band_gap_eV": 0.0, "states_at_fermi_level_per_eV_per_atom": 0.48, "unenhanced_sommerfeld_coefficient_mJ_per_K2_per_mol_of_atoms": 1.14, "density_g_per_cm3": 6.97, "volume_Å3_per_atom": 14.6, "magnetic_order": "antiferromagnetic", "kind_of_order_is_decided_in_this_method": false, "net_moment_μB_per_formula_unit": 0.0, "dimensions_of_bonding": 3, "is_polar": false, "nearest_neighbours_Å": {"Zn–Zn": 2.39, "Cu–Zn": 2.42, "Ti–Zn": 2.79}, "neighbours": {"Ti": "12 Zn (10 at 2.79 to 2.88 and 2 at 3.30 Å), 2 Cu at 3.00 Å and 2 Ti at 3.24 Å", "Cu": "8 Zn (4 at 2.42 and 4 at 2.63 Å) and 4 Ti at 3.00 Å", "Zn1": "5 Zn (4 at 2.48 and 1 at 2.90 Å), 2 Cu at 2.63 Å and 4 Ti (2 at 2.82 and 2 at 3.30 Å)", "Zn2": "5 Zn (4 at 2.39 to 2.48 and 1 at 2.91 Å), 1 Cu at 2.42 Å and 4 Ti (2 at 2.79 and 2 at 2.88 Å)"}, "shortest_distances_of_other_pairs_Å": {"Cu–Cu": 4.0}, "lowest_mixture_of_other_formulas": [{"formula": "TiZn2", "space_group": "P6_3/mmc", "share_of_atoms": 0.667, "formation_energy_eV_per_atom": -0.29, "structure_is_from": "the Materials Project"}, {"formula": "Cu17Zn35", "space_group": "P1", "share_of_atoms": 0.296, "formation_energy_eV_per_atom": -0.115, "structure_is_from": "the Materials Project"}, {"formula": "Cu5Zn8", "space_group": "I-43m", "share_of_atoms": 0.037, "formation_energy_eV_per_atom": -0.126, "structure_is_from": "the Materials Project"}], "energy_above_that_mixture_meV_per_atom": 99}, "notes_on_the_results": {"notes": ["The magnetic order is undecided, since the lowest states are too close to rank with confidence. Only some starts reach its moments, and DFT often gives such a metal moments that the real one lacks, so this one's may not be real."]}, "run_times": {"relaxation_and_ground_state": ["The learned potential PET-MAD, first guess at the structure, which DFT may not use (9 atoms): 27 s on 4 vCPUs (AMD EPYC).", "r²SCAN single point, 10 runs (9 atoms): from 13 s (288 k-points, light settings) to 60 s (240 k-points, spin-polarised, light settings) on 4 vCPUs (Intel Xeon), summing to 4.5 min.", "r²SCAN single point, 11 runs (18 atoms, spin-polarised): from 8 s to 47 s (both of those: 120 k-points, light settings) on 16 vCPUs, summing to 3.4 min.", "r²SCAN relaxation, 2 runs (9 atoms, 288 k-points, spin-polarised, 6 steps): 10 to 11 s each on 16 vCPUs (AMD EPYC).", "r²SCAN single point with band energies (18 atoms, 384 k-points, bands at 182 k-points, spin-polarised): 49 s on 16 vCPUs (AMD EPYC).", "Together these used 92 vCPU-minutes."]}}